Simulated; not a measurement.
{"formula": "Mn2FeAl", "space_group": "Imm2", "property": "magnetic ground state among collinear orders", "method": {"name": "r²SCAN", "program": "dft", "known_error": "On metals of V to Ni other than oxides and halides in our tests, it told rightly whether a magnet has a net moment or is an antiferromagnet in 82 of 96, made strong magnets' net moments 14% too large on average, and gave moments to 13 of 22 that have no magnetic order. Its competing phases and elements may have used one too. Put on one zero, their energies agreed within 0.13 meV per atom in nine of ten, but about one magnetic run in fifty ended in another state."}, "notes": ["The moments are spins alone, and a site's is that within a sphere whose radius is about 0.4 of its atom's shortest bond.", "A label such as Mn1 counts that element's sites, in the structure's order.", "r²SCAN puts the magnetic metals Cr, Fe and Co too low in energy beside many of their compounds, so one that has been made can seem unstable, most of all where that element is among its competing phases.", "r²SCAN can give a metal moments that are too large, or that the real one lacks, and can choose the wrong order.", "r²SCAN's large moments on Mn made several metals' volumes over 5% too large in our tests."], "caution": "Some of these results are doubtful; see the notes after them.", "values": {"magnetic_order": "antiferromagnetic", "kind_of_order_is_decided_in_this_method": true, "net_moment_μB_per_formula_unit": 0.0, "site_moments_μB": {"Mn1": [3.22, -3.22], "Mn2": [3.18, -3.18], "Fe": [2.27, -2.27], "Al": [0.05, -0.05]}, "list_of_orders_from_another_structure_or_filling": [{"order": "spins opposed in all of the Mn1–Mn2 pairs at 2.58 Å and all of the Fe–Mn1 pairs at 2.98 Å (1.1 μB on Fe)", "energy_meV_per_magnetic_atom": -112}, {"order": "the ground state's order (spins opposed in half of the Mn1–Mn2 pairs at 2.58 Å and 1/3 of the Fe–Mn1 pairs at 2.98 Å)", "energy_meV_per_magnetic_atom": -105}, {"order": "spins opposed in 3/4 of the Mn1–Mn2 pairs at 2.58 Å and half of the Fe–Mn1 pairs at 2.98 Å", "energy_meV_per_magnetic_atom": -92}, {"order": "parallel spins", "energy_meV_per_magnetic_atom": 0}]}, "structure": {"cell": {"a": 3.42, "b": 3.987, "c": 7.6}, "sites": [["Mn", "2a", 0, 0, 0], ["Mn", "2b", 0, 0.5, 0.2493], ["Fe", "2a", 0, 0, 0.5086], ["Al", "2b", 0, 0.5, 0.7543]], "relaxed_in": "r²SCAN", "starting_structure": "a calculated one from the Alexandria database"}, "ground_state": {"method": "r²SCAN", "program": "dft", "energy_above_hull_meV_per_atom": 25}, "notes_on_the_results": {"notes": ["By their coarse meshes of k-points, the list's energies can be several meV off.", "The runs in the list of orders had another structure, spin state or filling of the orbitals than the ground state, so their energies don't measure the coupling of its spins.", "The crystal's relaxation began in space group F-43m with 4 atoms in the primitive cell, and didn't keep that symmetry.", "Spins are parallel out to 2.50 Å, and opposed in all of the Mn1–Mn2 pairs at 2.56 Å and in none of the Fe–Mn1 pairs at 2.63 Å. The spins form (001) layers 1.9 Å apart, two up and two down. In the usual cubic axes of the undistorted crystal, they are (100) layers.", "This is the lowest state found from ten collinear starts. The list's distances and energies, per Mn or Fe atom, are from rougher runs with fewer k-points, on the structure to which parallel spins first relaxed. With the two compared states relaxed and with the full k-points, this state lies 63 meV per Mn or Fe atom below parallel spins. The order that is lowest in the list was relaxed too, and ended clearly higher. The list leaves out further states, from −46 up.", "Parallel spins gain 121 meV per Mn or Fe atom by a distortion that changes the crystal's symmetry, to which an opposed order led, and the comparison allows for that."]}}